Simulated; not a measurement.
{"formula": "CeEuB8", "space_group": "Cmmm", "property": "relaxed structure and formation energy", "method": {"name": "r²SCAN", "program": "dft", "known_error": "On alloys and other crystals with few anions or none in our tests, it missed measured formation enthalpies by 0.05 eV per atom and volumes by 1.5% on average. Its competing phases and elements may have used any of our builds. Put on one zero, their energies agreed within 0.13 meV per atom in nine of ten, but about one magnetic run in fifty ended in another state."}, "notes": ["A learned potential took the relaxation's first steps, and DFT finished it. No distortion of lower symmetry was looked for, except any that an order of spins or orbitals brings, so the crystal may be unstable against one.", "The hull is built from a list of measured and predicted phases of these elements, in the same method. Most of those were relaxed by a learned potential and then loosely by DFT, which in a few left the potential's cell as it was.", "The states at the Fermi level are averaged over about 0.1 eV.", "A label such as B1 counts that element's sites, in the structure's order.", "Our list of phases has no other structure of this formula, so none was compared.", "r²SCAN leaves the 4f electron of trivalent Ce at the Fermi level, which can make an insulator a metal. A partly filled 4f shell has several states in r²SCAN, and a calculation can end in one that is up to 0.1 eV per atom above the lowest. r²SCAN puts Eu's filled 4f levels too high, which narrows the gap of a compound of divalent Eu or closes it, and its volume can be 5% too small. It also binds trivalent Eu too weakly, by about 0.6 eV for each Eu atom beyond its usual error, in our test against measurement.", "r²SCAN can choose the wrong magnetic order in a metal."], "values": {"formation_energy_eV_per_atom": -0.601, "energy_above_hull_meV_per_atom": 0, "cohesive_energy_eV_per_atom": 6.17, "band_gap_eV": 0.0, "states_at_fermi_level_per_eV_per_atom": 0.31, "unenhanced_sommerfeld_coefficient_mJ_per_K2_per_mol_of_atoms": 0.72, "density_g_per_cm3": 5.95, "volume_Å3_per_atom": 10.56, "magnetic_order": "antiferromagnetic", "kind_of_order_is_decided_in_this_method": true, "net_moment_μB_per_formula_unit": 0.0, "dimensions_of_bonding": 3, "is_polar": false, "nearest_neighbours_Å": {"B–B": 1.66, "Ce–B": 2.75, "Eu–B": 2.75}, "neighbours": {"Ce": "18 B at 2.75 to 3.07 Å, 4 Eu (2 at 3.70 and 2 at 3.72 Å) and 1 Ce at 3.78 Å", "Eu": "18 B at 2.75 to 3.09 Å, 4 Ce (2 at 3.70 and 2 at 3.72 Å) and 1 Eu at 3.76 Å", "B1": "3 B (2 at 1.73 and 1 at 1.81 Å), 4 Eu at 2.92 Å and 2 Ce at 3.07 Å", "B2": "3 B (2 at 1.75 and 1 at 1.77 Å), 4 Ce at 2.92 Å and 2 Eu at 3.09 Å", "B3": "5 B (1 at 1.66 and 4 at 1.77 Å), 2 Ce at 2.75 Å and 2 Eu at 2.75 Å", "B4 and B5": "5 B at 1.73 to 1.83 Å, 2 Ce at 2.79 to 2.84 Å and 2 Eu at 2.79 to 2.86 Å"}, "lowest_mixture_of_other_formulas": [{"formula": "CeB4", "space_group": "P4/mbm", "share_of_atoms": 0.5, "formation_energy_eV_per_atom": -0.666, "structure_is_from": "the Materials Project"}, {"formula": "EuB4", "space_group": "P4/mbm", "share_of_atoms": 0.5, "formation_energy_eV_per_atom": -0.528, "structure_is_by_analogy": true}], "energy_above_that_mixture_meV_per_atom": -4}, "structure": {"cell": {"a": 10.163, "b": 10.173, "c": 4.086}, "sites": [["Ce", "4g", 0.1859, 0, 0], ["Eu", "4i", 0, 0.3154, 0], ["B", "4h", 0.4109, 0, 0.5], ["B", "4j", 0, 0.0872, 0.5], ["B", "8m", 0.25, 0.25, 0.2032], ["B", "8q", 0.1437, 0.1814, 0.5], ["B", "8q", 0.1819, 0.3571, 0.5]], "relaxed_in": "r²SCAN", "before_relaxation": {"source": "a guess, made by putting other elements into another crystal's structure, and relaxing or resizing it with learned potentials", "space_group": "Cmmm", "cell": {"a": 10.162, "b": 10.191, "c": 4.093}, "sites": [["Ce", "4g", 0.1864, 0, 0], ["Eu", "4i", 0, 0.3144, 0], ["B", "4h", 0.4113, 0, 0.5], ["B", "4j", 0, 0.0876, 0.5], ["B", "8m", 0.25, 0.25, 0.2037], ["B", "8q", 0.1438, 0.1812, 0.5], ["B", "8q", 0.182, 0.357, 0.5]]}}, "notes_on_the_results": {"notes": ["The formation energy is relative to fcc Ce, distorted bcc Eu (antiferromagnetic in r²SCAN) and α-rhombohedral B.", "The relaxed crystal is itself among the listed phases, one built by analogy with a form of CeThB₈."]}, "run_times": {"relaxation_and_ground_state": ["The learned potential PET-OMat, first guess at the structure, which DFT may not use (20 atoms): 15 s on 4 vCPUs (AMD EPYC).", "r²SCAN single point (20 atoms, 48 k-points, spin-polarised): 17 s on 4 vCPUs (Intel Xeon).", "r²SCAN single point, 18 runs (spin-polarised): from 5 s (20 atoms, 192 k-points, light settings) to 62 s (40 atoms, 84 k-points, light settings) on 16 vCPUs, summing to 7.3 min.", "r²SCAN relaxation, 2 runs (20 atoms, 180 k-points, spin-polarised): 17 s (6 steps) and 31 s (5 steps) on 16 vCPUs (Intel Xeon).", "r²SCAN single point with band energies (20 atoms, 400 k-points, bands at 185 k-points, spin-polarised): 73 s on 16 vCPUs (Intel Xeon).", "Together these used 2.5 vCPU-hours."]}}